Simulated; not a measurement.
{"formula": "P2Se", "space_group": "P2_1/m", "property": "spin–orbit splittings at the band edges", "method": {"name": "r²SCAN with spin–orbit coupling", "program": "dft", "known_error": "In our tests on 11 semiconductors with no atom heavier than tellurium, r²SCAN's split-off energies were typically 5% under the measured ones (in Carrier and Wei, arXiv:cond-mat/0403409), while its gaps are usually too narrow, and its spin splittings have had only one test against measurement (Sakano et al., arXiv:1205.3005)."}, "notes": ["The bands, and so the gap, were made self-consistent with spin–orbit coupling, with no atom moved.", "The crystal has an inversion, which with time reversal keeps every level twofold, so no band's spins are split.", "Coordinates of k are in the reciprocal axes of the conventional cell."], "caution": "The crystal's structure or ground state is in some doubt; see the notes after the results.", "values": {"r²SCAN_gap_without_the_coupling_eV": 0.31, "r²SCAN_gap_with_the_coupling_eV": 0.31, "valence_top_at": "zone-boundary point k = (0.5, 0, −0.5)", "conduction_bottom_at": "near k = (0.42, 0.11, 0.2)", "valence_spin_splitting_meV": 0, "valence_spin_splitting_coefficient_α_eV_Å": 0, "conduction_spin_splitting_meV": 0, "conduction_spin_splitting_coefficient_α_eV_Å": 0}, "structure": {"cell": {"a": 5.281, "b": 3.391, "c": 7.474, "beta": 107.5}, "sites": [["P", "2e", -0.1186, 0.25, 0.367], ["P", "2e", 0.4683, 0.25, 0.3952], ["Se", "2e", 0.189, 0.25, 0.8541]], "relaxed_in": "r²SCAN+rVV10", "starting_structure": "a calculated one from the Alexandria database"}, "ground_state": {"method": "r²SCAN+rVV10", "program": "dft", "energy_above_hull_meV_per_atom": 38, "magnetic_order": "none"}, "notes_on_the_results": {"notes": ["Without the coupling, neither edge is a threefold level that lies clear of the other bands, so no split-off energy is given.", "The remaining notes are on the crystal's structure and ground state.", "The crystal's relaxation moved far from the starting structure.", "In r²SCAN+rVV10, a gap as narrow as this crystal's is often half the real one, or less."]}, "run_times": {"this_property": ["r²SCAN single point, 2 runs (6 atoms): 6 s (80 k-points) and 12 s (288 k-points) on 4 vCPUs (AMD EPYC).", "r²SCAN single point with band energies (6 atoms, 180 k-points, bands at 272 k-points): 6 s on 16 vCPUs (AMD EPYC).", "r²SCAN single point with band energies (6 atoms, 180 k-points, bands at 43 k-points): 10 s on 4 vCPUs (AMD EPYC).", "r²SCAN+SOC single point with band energies (6 atoms, 120 k-points, with a search for the band edges over many further k-points): 10 s on 16 vCPUs (AMD EPYC).", "Together these used 6.1 vCPU-minutes."]}}